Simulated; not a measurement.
{"formula": "Sc3ZrCo4", "space_group": "P4/mmm", "property": "relaxed structure and formation energy", "method": {"name": "r²SCAN", "program": "dft", "known_error": "On magnetic metals in our tests, it missed measured formation enthalpies by 0.08 eV per atom and volumes by 2% on average. Its competing phases and elements may have used any of our builds. Put on one zero, their energies agreed within 0.13 meV per atom in nine of ten, but about one magnetic run in fifty ended in another state."}, "notes": ["A learned potential took the relaxation's first steps, and DFT finished it. No distortion of lower symmetry was looked for, except any that an order of spins or orbitals brings, so the crystal may be unstable against one.", "The hull is built from a list of measured and predicted phases of these elements, in the same method. Most of those were relaxed by a learned potential and then loosely by DFT, which in a few left the potential's cell as it was.", "In our tests the cohesive energies of 22 transition metals missed by 0.4 eV per atom on average, and a compound carries its elements' errors in proportion.", "The states at the Fermi level are averaged over about 0.1 eV.", "A label such as Sc1 counts that element's sites, in the structure's order.", "The formation energy is relative to hcp Sc (ferromagnetic in r²SCAN, unlike the real metal; the moments lower that metal by about 40 meV per Sc atom), ω-Zr (lower in r²SCAN than its usual form) and ferromagnetic fcc Co (lower in r²SCAN than its usual form).", "Our list of phases has no other structure of this formula, so none was compared.", "r²SCAN puts the magnetic metals Cr, Fe and Co too low in energy beside many of their compounds, so one that has been made can seem unstable, most of all where that element is among its competing phases. In our tests, the formation energies of CoSb, Co₂P, Zr₂Co, HfCo₂, FeGe, FeSi and Cr₃Si lay about 0.1 to 0.2 eV per atom above measured ones, but those of Pt's alloys with Cr or Fe (CrPt₃, FePt, FePt₃ and Fe₃Pt) lay about as far below.", "r²SCAN can give a metal moments that are too large, or that the real one lacks, and can choose the wrong order."], "structure": {"cell": {"a": 4.465, "c": 6.313}, "sites": [["Sc", "1a", 0, 0, 0], ["Sc", "1b", 0, 0, 0.5], ["Sc", "1c", 0.5, 0.5, 0], ["Zr", "1d", 0.5, 0.5, 0.5], ["Co", "4i", 0, 0.5, 0.2531]], "relaxed_in": "r²SCAN", "before_relaxation": {"source": "a calculated one from the Alexandria database", "space_group": "P4/mmm", "cell": {"a": 4.447, "c": 6.286}, "sites": [["Sc", "1a", 0, 0, 0], ["Sc", "1b", 0, 0, 0.5], ["Sc", "1c", 0.5, 0.5, 0], ["Zr", "1d", 0.5, 0.5, 0.5], ["Co", "4i", 0, 0.5, 0.2526]]}}, "values": {"formation_energy_eV_per_atom": -0.325, "energy_above_hull_meV_per_atom": 0, "cohesive_energy_eV_per_atom": 4.91, "band_gap_eV": 0.0, "states_at_fermi_level_per_eV_per_atom": 0.37, "unenhanced_sommerfeld_coefficient_mJ_per_K2_per_mol_of_atoms": 0.88, "density_g_per_cm3": 6.09, "volume_Å3_per_atom": 15.73, "magnetic_order": "ferromagnetic", "kind_of_order_is_decided_in_this_method": true, "net_moment_μB_per_formula_unit": 1.61, "dimensions_of_bonding": 3, "is_polar": false, "nearest_neighbours_Å": {"Sc–Co": 2.72, "Zr–Co": 2.72}, "neighbours": {"Sc1": "8 Co at 2.75 Å and 6 Sc at 3.16 Å", "Sc2": "8 Co at 2.72 Å, 2 Sc at 3.16 Å and 4 Zr at 3.16 Å", "Sc3": "8 Co at 2.75 Å, 2 Zr at 3.16 Å and 4 Sc at 3.16 Å", "Zr": "8 Co at 2.72 Å and 6 Sc at 3.16 Å", "Co": "6 Sc (2 at 2.72 and 4 at 2.75 Å), 2 Zr at 2.72 Å and 6 Co (1 at 3.12, 4 at 3.16 and 1 at 3.19 Å)"}, "lowest_mixture_of_other_formulas": [{"formula": "Sc2ZrCo3", "space_group": "P-3m1", "share_of_atoms": 0.5, "formation_energy_eV_per_atom": -0.333, "structure_is_from": "Alexandria"}, {"formula": "Sc5ZrCo6", "space_group": "Cmmm", "share_of_atoms": 0.5, "formation_energy_eV_per_atom": -0.315, "structure_is_from": "Alexandria"}], "energy_above_that_mixture_meV_per_atom": -1}, "notes_on_the_results": {"notes": ["The relaxed crystal is itself among the listed phases, one from Alexandria."]}, "run_times": {"relaxation_and_ground_state": ["The learned potential PET-OMat, first guess at the structure, which DFT may not use (8 atoms): 10 s on 4 vCPUs (AMD EPYC).", "r²SCAN single point, 3 runs (8 atoms, spin-polarised): from 23 s (72 k-points) to 47 s (392 k-points, light settings) on 4 vCPUs (AMD EPYC), summing to 1.9 min.", "r²SCAN relaxation, 4 runs (spin-polarised): from 11 s (8 atoms, 294 k-points, 5 steps) to 30 s (16 atoms, 384 k-points, 4 steps) on 16 vCPUs (AMD EPYC), summing to 75 s.", "r²SCAN single point, 8 runs (8 atoms): from 8 s (392 k-points, light settings) to 33 s (720 k-points, spin-polarised) on 4 vCPUs, summing to 2.5 min.", "r²SCAN single point, 10 runs (spin-polarised): from 13 s (16 atoms, 196 k-points, light settings) to 45 s (32 atoms, 128 k-points, light settings) on 16 vCPUs (AMD EPYC), summing to 3.3 min.", "r²SCAN single point with band energies (8 atoms, 720 k-points, bands at 186 k-points, spin-polarised): 14 s on 16 vCPUs (AMD EPYC).", "Together these used 95 vCPU-minutes."]}}